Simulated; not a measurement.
{"formula": "Mg3Ag2Zn4", "space_group": "C2/m", "property": "Bader charges", "method": {"name": "r²SCAN, with Bader's analysis of the density", "program": "our DFT code", "known_error": "In our tests on over 100 crystals, our DFT code's and VASP's mean charges of an element differed by 0.01 e in the median, and by about 0.3 e at most, in perchlorates, where our DFT code's match a calculation with all the electrons."}, "notes": ["Sites are numbered by element in the order of the structure's list, and are given only where an element's atoms differ by 0.05 e or more.", "A Bader charge is not an oxidation state: in a salt it's usually smaller, and in an alloy it also counts how the atoms share the space.", "Our own script averages the atoms' charges, and gives any maximum of the density on a bond between two like atoms of a non-metal or metalloid to those atoms.", "Electrons between the atoms, as in an electride, count as an atom's unless the density has a maximum there."], "values": {"mean_charges_e": {"Mg": 1.52, "Ag": -1.18, "Zn": -0.55}, "charges_of_unlike_sites_e": {"Zn1": -0.52, "Zn2": -0.58}, "mean_basin_volumes_Å3": {"Mg": 7.0, "Ag": 25.6, "Zn": 20.6}}, "structure": {"cell": {"a": 13.066, "b": 4.503, "c": 5.362, "beta": 101.69}, "sites": [["Mg", "2a", 0, 0, 0], ["Mg", "4i", 0.1628, 0, 0.5522], ["Ag", "4i", 0.3779, 0, 0.7898], ["Zn", "4i", 0.2309, 0, 0.0998], ["Zn", "4i", 0.4317, 0, 0.3003]], "relaxed_in": "r²SCAN", "starting_structure": "a calculated one from the Alexandria database"}, "ground_state": {"method": "r²SCAN", "program": "our DFT code", "energy_above_hull_meV_per_atom": 89, "magnetic_order": "none"}, "run_times": {"this_property": ["Our DFT code, r²SCAN single point with Bader charges (9 atoms, 588 k-points): 15 s on 16 vCPUs (AMD EPYC)."]}}